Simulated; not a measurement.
{"formula": "MgAg12Al6", "space_group": "R-3", "property": "plasma frequency and Fermi velocity", "method": {"name": "r²SCAN", "program": "The DFT code and BoltzTraP2 26.3.1", "known_error": "In our tests on 28 metals, its plasma frequencies missed the measured ones by 13% in the median and were mostly too high, most of all in the magnets Fe and FeSn, at 1.7 and 2.6 times the measured."}, "notes": ["BoltzTraP2 interpolated the bands from 2754 irreducible k-points. The sums over the Fermi surface are at 300 K, without spin–orbit coupling. The plasma frequency is Drude's, unscreened. All electrons are taken to have one mean free path λ, which isn't calculated. Correlations that make electrons heavier are left out."], "values": {"plasma_frequency_eV": 5.49, "rms_fermi_velocity_1e5_m_per_s": 8.94, "resistivity_times_mean_free_path_1e-16_ohm_m2": 15.3, "lowest_plasma_frequency_eV": 5.24, "highest_plasma_frequency_eV": 5.96, "resistivity_times_mean_free_path_along_best_axis_1e-16_ohm_m2": 13.0, "resistivity_times_mean_free_path_along_worst_axis_1e-16_ohm_m2": 16.8}, "structure": {"cell": {"a": 12.454, "c": 7.033}, "sites": [["Mg", "3a", 0, 0, 0], ["Ag", "18f", 0.0102, 0.1394, 0.6638], ["Ag", "18f", 0.0649, 0.5641, 0.672], ["Al", "18f", 0.0318, 0.2761, 0.3242]], "relaxed_in": "r²SCAN", "starting_structure": "a calculated one from the Alexandria database"}, "ground_state": {"method": "r²SCAN", "program": "dft", "energy_above_hull_meV_per_atom": 25, "magnetic_order": "none"}, "notes_on_the_results": {"notes": ["The plasma frequency is 5.24 eV in the ab plane and 5.96 along c, with a root mean square of 5.49. On their own k-mesh, these sums have 0.24 states per eV and atom at the Fermi level.", "The resistivity times λ is 16.8 × 10⁻¹⁶ Ω m² in the ab plane and 13.0 along c, with a harmonic mean of 15.3."]}, "run_times": {"this_property": ["r²SCAN single point with band energies, 11 runs (19 atoms, 175 k-points): from 12 s (bands at 50 k-points) to 83 s (bands at 918 k-points) on 16 vCPUs, summing to 8.7 min.", "BoltzTraP2, band interpolation and Boltzmann transport, 5 runs (19 atoms, 6 bands): from 10 s (50 irreducible k-points) to 79 s (2,754 irreducible k-points) on 4 vCPUs (AMD EPYC), summing to 2.4 min.", "Together these used 2.5 vCPU-hours."]}}